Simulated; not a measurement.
{"formula": "Rh2PdSn2", "space_group": "P4/mbm", "property": "Mössbauer parameters", "of": {"nucleus": "119Sn"}, "method": {"name": "r²SCAN", "program": "dft", "known_error": "In our tests its isomer shifts missed 27 measured ones by 0.12 mm/s on average, and its splittings were typically a quarter off, and too large for tin(II)."}, "notes": ["The parameters are for atoms at rest. Velocities are for the γ ray of 23.87 keV. The splitting has the sign of eQVzz, for the excited level's tabulated quadrupole moment Q of −132 mb (Stone, IAEA, INDC(NDS)-0833, 2021).", "The isomer shift is against CaSnO₃ or SnO₂, from the density at the nucleus by a straight line that is fitted to the measured shifts of 27 sites. How well it ranks similar crystals hasn't been tested.", "Spin–orbit coupling is left out, which can move the gradients at and beside Sn. In our tests it moved some heavy elements' by next to nothing, and Bi's in Bi₂Se₃ by over half."], "values": {"sites": {"Sn": {"isomer_shift_mm_per_s": 1.43, "quadrupole_splitting_mm_per_s": 0.96, "Vzz_1e21_V_per_m2": -10.7, "asymmetry": 0.73, "Vzz_axis": "at right angles to c"}}}, "structure": {"cell": {"a": 7.512, "c": 3.044}, "sites": [["Rh", "4g", 0.1389, 0.6389, 0], ["Pd", "2b", 0, 0, 0.5], ["Sn", "4h", 0.3416, 0.8416, 0.5]], "relaxed_in": "r²SCAN", "starting_structure": "a calculated one from the Alexandria database"}, "ground_state": {"method": "r²SCAN", "program": "dft", "energy_above_hull_meV_per_atom": 95, "magnetic_order": "none"}, "notes_on_the_results": {"notes": ["By Löwdin's projections, Sn's valence shell holds 1.27 s and 2.66 p electrons, of which the p orbital along the axis of Vzz holds 0.94 electrons, and the two across it 0.86 each on average. These counts move charge from anions to cations, so they compare only between sites with like neighbours, and to about 0.03 electron. In our tests an imbalance of under 0.2 electron followed the gradient poorly. In a few test crystals an s electron was worth about +3.6 mm/s of shift, and a p electron −0.4."]}, "run_times": {"this_property": ["r²SCAN single point with electric field gradients (10 atoms, 2,304 k-points): 24 s on 16 vCPUs (Intel Xeon).", "r²SCAN single point with electric field gradients (10 atoms, 1,078 k-points): 50 s on 4 vCPUs (Intel Xeon).", "r²SCAN single point (10 atoms, 500 k-points): 41 s on 4 vCPUs (Intel Xeon).", "Together these used 12 vCPU-minutes."]}}